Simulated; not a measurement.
{"formula": "K3ReO2(CN)4", "space_group": "P-1", "property": "elastic stiffness", "method": {"name": "r²SCAN, from the stresses under strains of about 1% with the atoms relaxed, at 0 K", "program": "dft", "known_error": "In our tests of r²SCAN on semiconductors and insulators without moments, the bulk modulus was typically 6% from the measured one (167 crystals), and the shear modulus 4%, mostly too high (57)."}, "notes": ["The constants are the independent ones, in Voigt's notation, with x along a and y in the plane of a and b.", "The first three moduli are a polycrystal's, as Hill's means of Reuss's and Voigt's bounds, and they give the sound speeds and the Debye temperature. The hydrostatic bulk modulus is a single crystal's, in the limit of zero pressure. The minimum conductivity is Cahill's estimate of what vibrations alone would carry in the same solid fully disordered, at high temperature, and isn't the crystal's.", "An elastically stable crystal can still have unstable vibrations.", "The values leave out spin–orbit coupling.", "The remaining notes are on the crystal's structure and ground state.", "The gap in r²SCAN is typically 20 to 30% too narrow, by our tests."], "caution": "The crystal's structure or ground state is in some doubt; see the notes after the results.", "values": {"bulk_modulus_GPa": 21.4, "shear_modulus_GPa": 8.2, "young_modulus_GPa": 21.9, "poisson_ratio": 0.33, "elastically_stable": true, "elastic_constants_GPa": {"C11": 31.7, "C12": 18.9, "C13": 12.6, "C22": 39.8, "C23": 20.0, "C33": 32.4, "C44": 9.9, "C55": 9.2, "C66": 6.9, "C14": -1.6, "C15": 2.8, "C16": 3.0, "C24": -5.9, "C25": 4.2, "C26": 3.7, "C34": -4.4, "C35": 1.0, "C36": -0.1, "C45": 0.0, "C46": 0.0, "C56": 1.1}, "density_g_per_cm3": 2.72, "hydrostatic_bulk_modulus_GPa": 19.8, "bulk_modulus_bounds_GPa": [19.8, 23.0], "shear_modulus_bounds_GPa": [7.8, 8.7], "universal_anisotropy_index": 0.74, "bulk_over_shear_modulus": 2.59, "young_moduli_along_x_y_z_GPa": [21.7, 20.2, 20.9], "linear_compressibilities_along_x_y_z_per_TPa": [20.7, 11.0, 18.9], "longitudinal_sound_speed_km_per_s": 3.45, "transverse_sound_speed_km_per_s": 1.74, "mean_sound_speed_km_per_s": 1.95, "debye_temperature_K": 217, "minimum_lattice_thermal_conductivity_W_per_m_K": 0.54}, "structure": {"cell": {"a": 6.315, "b": 6.968, "c": 7.45, "alpha": 107.87, "beta": 110.14, "gamma": 104.72}, "sites": [["K", "1a", 0, 0, 0], ["K", "2i", 0.4588, 0.6648, 0.3032], ["Re", "1g", 0, 0.5, 0.5], ["C", "2i", 0.1007, 0.4022, 0.7487], ["C", "2i", 0.3259, 0.7935, 0.6712], ["O", "2i", 0.1608, 0.3643, 0.3897], ["N", "2i", 0.1549, 0.3421, 0.8808], ["N", "2i", 0.4914, 0.0521, 0.2532]], "relaxed_in": "r²SCAN", "starting_structure": "a measured one from the Crystallography Open Database"}, "ground_state": {"method": "r²SCAN", "program": "dft", "energy_above_hull_meV_per_atom": 126, "magnetic_order": "none"}, "notes_on_the_results": {"notes": ["The remaining notes are on the crystal's structure and ground state.", "Learned potentials relaxed some other structures of this formula and put them higher, and DFT didn't calculate them, so one may still be lower."]}, "run_times": {"this_property": ["r²SCAN relaxation in a fixed cell for the elastic constants, 13 runs (14 atoms, 80 k-points): from 10 s (4 steps) to 21 s (5 steps) on 16 vCPUs (AMD EPYC), summing to 3.5 min."]}}